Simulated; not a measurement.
{"formula": "Y2Ni2In", "space_group": "Cmmm", "property": "surface energy and work function", "of": {"face": "(0 0 1)", "termination": "half a plane of Y, with Ni2In at 1.86 Å beneath it as cut"}, "method": {"name": "r²SCAN on a slab", "program": "dft", "known_error": "In our r²SCAN tests, work functions were 0.2 eV too low on average and up to 0.7 (37 faces of 16 crystals), and five elements' mean surface energies within 21% of measurement; compounds' are untested."}, "notes": ["The slab has no spin, so any moment that Ni would take up at the face is left out.", "The surface stress is rough: in our test on one face of a metal, it went from 0.8 to 1.9 N/m with the mesh and the thickness.", "The cut leaves half of one plane on each side, and a face that ends in a whole plane can have very different values.", "The cut breaks 21.9 Y–Ni (2.82 to 2.96 Å) and 14.6 Y–In (3.31 Å) bonds per nm², for the two new faces together.", "The slab is bare and stoichiometric. A learned potential (PET-OMat) chose its cut and starting positions, from which r²SCAN relaxed it. A reconstruction may have been missed, and no other thickness was tried."], "values": {"surface_energy_J_per_m2": 1.57, "work_function_eV": 3.09, "tensile_surface_stress_averaged_over_directions_N_per_m": 0.9, "outer_atoms_move_out_from_slab_middle_A": {"Y": -0.22}}, "structure": {"cell": {"a": 3.856, "b": 14.214, "c": 3.71}, "sites": [["Y", "4i", 0, 0.1372, 0], ["Ni", "4j", 0, 0.2995, 0.5], ["In", "2c", 0.5, 0, 0.5]], "relaxed_in": "r²SCAN", "starting_structure": "a calculated one from the Materials Project", "slab": {"atoms": 40, "thickness_A": 14.8, "surface_cell": {"a": 3.86, "b": 14.21, "gamma": 90.0}}}, "ground_state": {"method": "r²SCAN", "program": "dft", "energy_above_hull_meV_per_atom": 0, "magnetic_order": "none"}, "notes_on_the_results": {"notes": ["Another cut of this face gives 1.52 J/m², as the mean of its two sides."]}, "run_times": {"this_property": ["The learned potential PET-OMat, first guess at the structure, which DFT may not use (5 atoms): 10 s on 4 vCPUs (AMD EPYC).", "The learned potential PET-OMat, screening and relaxations of candidate slabs, 3 runs (at most 112 atoms): from 24 s (1 face) to 79 s (12 faces) on 16 vCPUs (Intel Xeon), summing to 2.2 min.", "r²SCAN relaxation in a fixed cell, 4 runs (cell with vacuum, 5 steps): from 20 s (10 atoms, 100 k-points) to 81 s (40 atoms, 30 k-points) on 16 vCPUs, summing to 3.1 min.", "r²SCAN single point, 4 runs: from 44 s (5 atoms, 2,160 k-points) to 49 s (10 atoms, 225 k-points, cell with vacuum) on 4 vCPUs (AMD EPYC), summing to 3.1 min.", "r²SCAN single point, 4 runs: from 25 s (10 atoms, 1,080 k-points) to 88 s (40 atoms, 60 k-points, cell with vacuum) on 16 vCPUs (AMD EPYC), summing to 3.4 min.", "Together these used 2.5 vCPU-hours.", "These runs were for 4 cuts of its faces together."]}}